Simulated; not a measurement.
{"formula": "HfNb2Sn", "space_group": "P4/mmm", "property": "relaxed structure and formation energy", "method": {"name": "r²SCAN", "program": "dft", "known_error": "On alloys and other crystals with few anions or none in our tests, it missed measured formation enthalpies by 0.05 eV per atom and volumes by 1.5% on average. Its competing phases and elements may have used any of our builds. Put on one zero, their energies agreed within 0.13 meV per atom in nine of ten, but about one magnetic run in fifty ended in another state."}, "notes": ["A learned potential took the relaxation's first steps, and DFT finished it. No distortion of lower symmetry was looked for, except any that an order of spins or orbitals brings, so the crystal may be unstable against one.", "The values with spin–orbit coupling rest on a further run, with no atom moved. All the others leave it out.", "The hull is built from a list of measured and predicted phases of these elements, in the same method. Most of those were relaxed by a learned potential and then loosely by DFT, which in a few left the potential's cell as it was.", "In our tests the cohesive energies of 22 transition metals missed by 0.4 eV per atom on average, and a compound carries its elements' errors in proportion.", "The states at the Fermi level are averaged over about 0.1 eV.", "The formation energy is relative to hcp Hf, bcc Nb and grey Sn.", "Our list of phases has no other structure of this formula, so none was compared.", "r²SCAN puts grey tin, the reference for Sn, about 0.1 eV per atom too far below white tin, the metal (against the real difference in Mehl et al., arXiv:2010.07168). So a metal's formation energy can be about 0.1 eV too high for each Sn atom, as our fit to measured intermetallics also finds, with a wide scatter. That changes its energy above the hull only where elemental Sn is a competing phase."], "structure": {"cell": {"a": 4.107, "c": 4.637}, "sites": [["Hf", "1a", 0, 0, 0], ["Nb", "2e", 0, 0.5, 0.5], ["Sn", "1c", 0.5, 0.5, 0]], "relaxed_in": "r²SCAN", "before_relaxation": {"source": "a calculated one from the Alexandria database", "space_group": "P4/mmm", "cell": {"a": 4.131, "c": 4.632}, "sites": [["Hf", "1a", 0, 0, 0], ["Nb", "2e", 0, 0.5, 0.5], ["Sn", "1c", 0.5, 0.5, 0]]}}, "values": {"formation_energy_eV_per_atom": -0.205, "energy_above_hull_meV_per_atom": 59, "cohesive_energy_eV_per_atom": 5.83, "band_gap_eV": 0.0, "states_at_fermi_level_per_eV_per_atom": 0.65, "unenhanced_sommerfeld_coefficient_mJ_per_K2_per_mol_of_atoms": 1.52, "density_g_per_cm3": 10.26, "volume_Å3_per_atom": 19.55, "magnetic_order": "none", "formation_energy_with_spin_orbit_eV_per_atom": -0.209, "band_gap_with_spin_orbit_eV": 0.0, "states_at_fermi_level_with_spin_orbit_per_eV_per_atom": 0.64, "dimensions_of_bonding": 3, "is_polar": false, "nearest_neighbours_Å": {"Hf–Sn": 2.9, "Nb–Nb": 2.9}, "neighbours": {"Hf": "4 Sn at 2.90 Å and 8 Nb at 3.10 Å [cuboctahedron]", "Nb": "4 Nb at 2.90 Å, 4 Hf at 3.10 Å and 4 Sn at 3.10 Å [cuboctahedron]", "Sn": "4 Hf at 2.90 Å and 8 Nb at 3.10 Å [cuboctahedron]"}, "lowest_mixture_of_other_formulas": [{"formula": "Hf5Sn3", "space_group": "P6_3/mcm", "share_of_atoms": 0.4, "formation_energy_eV_per_atom": -0.433, "structure_is_from": "the Materials Project"}, {"formula": "Nb3Sn", "space_group": "Pm-3n", "share_of_atoms": 0.4, "formation_energy_eV_per_atom": -0.226, "structure_is_from": "the Materials Project"}, {"formula": "Nb", "share_of_atoms": 0.2}], "energy_above_that_mixture_meV_per_atom": 59}, "notes_on_the_results": {"notes": ["No lower state came from starting with parallel or opposed spins."]}, "run_times": {"relaxation_and_ground_state": ["The learned potential PET-MAD, first guess at the structure, which DFT may not use (4 atoms): 13 s on 4 vCPUs (Intel Xeon).", "r²SCAN single point, 16 runs: from 5 s (4 atoms, 400 k-points, light settings) to 24 s (8 atoms, 200 k-points, spin-polarised, light settings) on 4 vCPUs (Intel Xeon), summing to 3.9 min.", "r²SCAN relaxation (4 atoms, 490 k-points, 5 steps): 16 s on 4 vCPUs (Intel Xeon).", "r²SCAN relaxation (4 atoms, 2,560 k-points, 5 steps): 7 s on 16 vCPUs (AMD EPYC).", "r²SCAN single point with band energies (4 atoms, 588 k-points, bands at 258 k-points): 10 s on 4 vCPUs (Intel Xeon).", "r²SCAN single point with density of states (4 atoms, 2,000 k-points): 17 s on 4 vCPUs (Intel Xeon).", "r²SCAN+SOC single point with density of states (4 atoms, 2,000 k-points): 9 s on 16 vCPUs (AMD EPYC).", "Together these used 24 vCPU-minutes."]}}